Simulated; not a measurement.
{"formula": "Rb3CeTb2S6", "space_group": "C2/m", "property": "magnetic ground state among collinear orders", "method": {"name": "r²SCAN+rVV10", "program": "our DFT code", "known_error": "On compounds of Ce, Yb and the actinides in our tests, it told rightly whether a magnet has a net moment or is an antiferromagnet in 29 of 41, and gave moments to 30 of 43 that have no magnetic order. Its competing phases and elements may have used any of our builds. Put on one zero, their energies agreed within 0.13 meV per atom in nine of ten, but about one magnetic run in fifty ended in another state."}, "notes": ["The moments are spins alone, and a site's is that within a sphere whose radius is about 0.4 of its atom's shortest bond.", "Tb is calculated as trivalent, with its 4f electrons held in the core, so their moment and levels are left out. Its PAW file is pslibrary's, regenerated with an added f projector that was set by agreement with VASP.", "r²SCAN leaves the 4f electron of trivalent Ce at the Fermi level, which can make an insulator a metal. A partly filled 4f shell has several states in r²SCAN, and a calculation can end in one that is up to 0.1 eV per atom above the lowest.", "Beside the open 4f shell of trivalent Ce, Eu or Yb, the gap in r²SCAN+rVV10 usually opens at the 4f levels, and was 4 to 8 times too narrow in our tests on five oxides.", "The moment on Ce is the spin alone, without the orbital moment, which opposes the spin and is usually larger."], "caution": "Some of these results are doubtful; see the notes after them.", "structure": {"cell": {"a": 7.135, "b": 12.358, "c": 7.973, "beta": 107.36}, "sites": [["Rb", "2a", 0, 0, 0], ["Rb", "4g", 0, 0.3348, 0], ["Ce", "2d", 0, 0.5, 0.5], ["Tb", "4h", 0, 0.1668, 0.5], ["S", "4i", 0.223, 0, 0.6956], ["S", "8j", 0.2365, 0.3289, 0.6961]], "relaxed_in": "r²SCAN+rVV10", "starting_structure": "a calculated one from the Alexandria database"}, "values": {"magnetic_order_without_the_4f_moments_of_Tb": "ferromagnetic", "kind_of_order_is_decided_in_this_method": false, "net_moment_without_the_4f_moments_of_Tb_μB_per_formula_unit": 1.0, "magnetisation_without_the_4f_moments_of_Tb_T": 0.035, "site_moments_without_the_4f_moments_of_Tb_μB": {"Ce": 0.99}, "list_of_orders": [{"order": "spins opposed in 2/3 of the Ce–Ce pairs at 7.14 Å and all at 7.97 Å", "energy_meV_per_magnetic_atom": 0.0}, {"order": "parallel spins", "energy_meV_per_magnetic_atom": 0}, {"order": "spins opposed in 2/3 of the Ce–Ce pairs at 7.14 Å and none at 7.97 Å", "energy_meV_per_magnetic_atom": 0.3}, {"order": "spins opposed in none of the Ce–Ce pairs at 7.14 Å and all at 7.97 Å", "energy_meV_per_magnetic_atom": 0.3}]}, "ground_state": {"method": "r²SCAN+rVV10", "program": "our DFT code", "energy_above_hull_meV_per_atom": 3}, "notes_on_the_results": {"notes": ["By their coarse meshes of k-points, the list's energies can be several meV off.", "The magnetic order is undecided, since the lowest states are too close to rank with confidence. One of them has opposed spins and no net moment, and the values are for another. The spins lie 7.1 Å or more apart and hardly couple, so they would be paramagnetic at all but the lowest temperatures.", "This is the lowest state found from seven collinear starts. The list's distances and energies, per Ce, are from rougher runs with fewer k-points, on the structure relaxed from parallel spins. With the full k-points, and relaxed only where that promised a gain, the best other state lies 0.6 meV per Ce higher. The list leaves out the state without moments, which lies at +654."]}}